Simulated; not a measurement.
{"formula": "TiRuO4", "space_group": "Cmmm", "property": "surface energy and work function", "of": {"face": "(1 0 0)", "termination": "O, with TiRuO2 at 1.25 Å beneath it as cut"}, "method": {"name": "r²SCAN on a slab", "program": "dft", "known_error": "In our r²SCAN tests on four faces of Fe and Ni, work functions were 0.25 to 1.0 eV too low, and Fe's mean surface energy matched measurement; other magnets' are untested."}, "notes": ["The slab was started in the crystal's magnetic order, and no other was tried at the face.", "The surface stress is rough: in our test on one face of a metal, it went from 0.8 to 1.9 N/m with the mesh and the thickness.", "The moments are sizes, for each element's outermost atoms, however deep those lie. Each is within a sphere whose radius is about 0.4 of its atom's shortest bond, so a change in that bond at the face changes the value by that alone.", "The cut breaks 10.2 Ru–O (1.97 Å) bonds per nm², for the two new faces together.", "The slab is bare and stoichiometric. A learned potential (PET-OMat) chose its cut and starting positions, from which r²SCAN relaxed it. A reconstruction may have been missed, and no other thickness was tried.", "The remaining notes are on the crystal's structure and ground state.", "Without a U, r²SCAN can turn an insulating oxide or halide with moments into a metal.", "r²SCAN can give a metal moments that are too large, or that the real one lacks, and can choose the wrong order."], "caution": "The crystal's structure or ground state is in some doubt; see the notes after the results.", "structure": {"cell": {"a": 6.427, "b": 6.457, "c": 3.051}, "sites": [["Ti", "2a", 0, 0, 0], ["Ru", "2c", 0.5, 0, 0.5], ["O", "4h", 0.1941, 0, 0.5], ["O", "4i", 0, 0.3041, 0]], "relaxed_in": "r²SCAN", "starting_structure": "a calculated one from the Alexandria database", "slab": {"atoms": 48, "thickness_A": 12.9, "surface_cell": {"a": 6.1, "b": 6.46, "gamma": 90.0}}}, "values": {"surface_energy_J_per_m2": 1.13, "work_function_eV": 5.71, "tensile_surface_stress_averaged_over_directions_N_per_m": 1.1, "outer_atoms_move_out_from_slab_middle_A": {"O": 0.04}, "moment_within_spheres_of_topmost_atoms_μB": {"Ru": 0.84}, "their_moment_within_spheres_in_the_crystal_μB": {"Ru": 1.05}}, "ground_state": {"method": "r²SCAN", "program": "dft", "energy_above_hull_meV_per_atom": 62, "magnetic_order": "antiferromagnetic"}, "notes_on_the_results": {"notes": ["The remaining notes are on the crystal's structure and ground state.", "Against the structure on which the magnetic orders were first compared, the lowest one's relaxation strains the crystal by up to 3.0%.", "The ground state leaves out spin–orbit coupling, which is strong on Ru, and can change or remove the moments, and with them the order and any gap."]}, "run_times": {"this_property": ["The learned potential PET-OMat, first guess at the structure, which DFT may not use (12 atoms): 12 s on 4 vCPUs (AMD EPYC).", "The learned potential PET-OMat, screening and relaxations of candidate slabs, 3 runs (at most 96 atoms): from 93 s (1 face) to 5.1 min (13 faces) on 16 vCPUs (AMD EPYC), summing to 9.1 min.", "r²SCAN relaxation in a fixed cell, 4 runs (spin-polarised, cell with vacuum): from 1.7 min to 3.9 min (both of those: 48 atoms, 36 k-points, 6 steps) on 16 vCPUs, summing to 9.8 min.", "r²SCAN single point, 6 runs (spin-polarised): from 32 s (12 atoms, 1,701 k-points) to 2.7 min (36 atoms, 108 k-points, cell with vacuum) on 16 vCPUs (AMD EPYC), summing to 7.7 min.", "r²SCAN single point with band energies, 2 runs (spin-polarised, cell with vacuum): 2.0 min (48 atoms, 81 k-points, bands at 16 k-points) and 3.8 min (36 atoms, 108 k-points, bands at 22 k-points) on 16 vCPUs (AMD EPYC).", "Together these used 8.6 vCPU-hours.", "These runs were for 3 cuts of its faces together."]}}